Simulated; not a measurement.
{"material": "amorphous Zr₈₅Ba₁₅ oxynitride with 20% N", "nominal_atomic_percent": {"Ba": 5.59, "N": 12.54, "O": 50.17, "Zr": 31.69}, "how_its_cells_were_made": "The learned potential PET-MAD-S 1.6 cooled 6 melts of about 98 atoms (starting temperature 4000 to 4400 K) at 88 to 97 K/ps, with its pressure corrected to DFT's, to 45% of their starting temperature, and then to 300 K in a few ps. VASP, in r²SCAN+rVV10 without spin, then relaxed each glass's atoms and volume at 0 K. Springs kept the hot anions from pairing. So fast a quench leaves more disorder than a real glass has, and the composition may really crystallise or unmix.", "cell": "Number 2 of 6. One cell's values scatter about the glass's.", "atoms_in_the_cell": {"Ba": 6, "N": 12, "O": 48, "Zr": 30}, "structure": {"method": "A learned potential's quench, last relaxed in r²SCAN+rVV10 by our DFT code.", "cubic_cell_side_angstrom": 11.151, "positions_angstrom": {"Ba": [[2.09, 0.45, 1.17], [4.19, 7.98, 2.4], [4.48, 1.46, 4.17], [3.03, 0.93, 8.09], [9.83, 1.43, 7.13], [9.48, 5.38, 8.98]], "N": [[1.13, 5.6, 9.58], [5.73, 4.41, 0.1], [3.58, 7.07, 10.21], [7.28, 9.83, 1.72], [10.0, 2.54, 4.61], [7.21, 1.28, 5.14], [9.34, 3.67, 0.17], [2.17, 8.69, 4.35], [2.17, 4.78, 0.76], [5.83, 4.98, 6.06], [10.6, 6.91, 4.56], [6.74, 2.38, 1.82]], "O": [[7.24, 8.6, 6.75], [1.17, 7.13, 7.15], [4.82, 10.14, 5.09], [11.08, 6.38, 1.28], [9.67, 7.74, 7.57], [8.02, 10.84, 7.63], [3.45, 10.29, 10.19], [5.35, 7.48, 4.97], [4.65, 5.45, 3.02], [0.32, 4.51, 5.69], [7.41, 3.97, 4.31], [0.07, 2.51, 9.17], [0.87, 8.27, 9.72], [1.79, 0.85, 3.78], [7.26, 2.45, 8.19], [6.6, 9.74, 9.61], [0.93, 3.72, 3.02], [10.2, 9.96, 8.98], [3.69, 2.63, 2.1], [4.79, 5.57, 8.32], [8.95, 8.27, 10.45], [5.42, 11.15, 7.55], [8.22, 9.63, 4.62], [7.29, 6.39, 2.37], [0.65, 2.61, 0.56], [8.75, 4.14, 6.66], [5.71, 1.02, 10.72], [2.83, 3.74, 4.82], [3.27, 2.37, 10.34], [1.93, 6.33, 3.27], [7.74, 6.0, 11.0], [7.03, 6.98, 8.72], [11.01, 9.86, 3.46], [1.39, 8.62, 1.16], [8.4, 0.8, 10.35], [3.26, 6.31, 6.16], [9.28, 4.41, 2.74], [4.4, 8.18, 7.75], [5.78, 7.86, 0.18], [10.95, 11.11, 0.25], [2.67, 4.11, 8.1], [2.12, 9.79, 6.88], [1.08, 1.15, 6.23], [4.85, 2.51, 6.52], [9.71, 8.54, 1.73], [10.64, 9.72, 6.11], [9.0, 0.84, 2.16], [8.04, 6.44, 5.26]], "Zr": [[1.32, 6.19, 5.26], [0.43, 7.91, 2.85], [10.19, 1.85, 10.74], [5.96, 6.85, 7.0], [10.95, 4.36, 1.49], [8.24, 8.98, 8.63], [2.72, 6.28, 8.39], [8.25, 2.22, 3.59], [7.67, 4.42, 1.15], [4.66, 8.94, 9.72], [9.02, 10.11, 2.86], [4.89, 2.69, 0.48], [7.27, 0.58, 0.88], [5.67, 6.07, 10.17], [6.3, 5.8, 4.13], [3.61, 8.66, 5.79], [2.87, 4.46, 2.65], [10.73, 9.21, 10.94], [6.9, 3.17, 6.33], [7.73, 7.84, 0.93], [6.68, 10.53, 5.98], [3.93, 4.26, 6.5], [0.89, 2.58, 4.74], [1.11, 10.46, 5.0], [9.51, 4.79, 4.9], [1.71, 6.68, 0.04], [0.38, 8.88, 7.8], [1.7, 3.64, 10.07], [9.17, 8.08, 5.62], [6.71, 0.7, 8.92]]}}, "density": {"method": "The volume that VASP's r²SCAN+rVV10 gave after the learned potential's quench.", "known_error": "It was 4% from the measured density (root mean square) in 45 oxide glasses and dense films.", "g_per_cm3": 5.39}, "thermal_conductivity": {"method": "Calculated by the harmonic theory of Allen and Feldman, in r²SCAN+rVV10 without spin, by our plane-wave PAW DFT code. That relaxed the cell's atoms again at its volume, to 0.003 eV/Å, and found its force constants by perturbation theory, at 500 eV and Γ. They were interpolated to 4×4×4 wavevectors, with the long-ranged forces of the Born charges. A mode's diffusivity sums its couplings to the others by the heat flux, and we gave that sum's delta function a Gaussian's standard deviation of 1.1 meV, which is four spacings of the lower half of the modes. The modes have Bose–Einstein statistics, and the structure is frozen at every temperature. Anharmonicity, the long free paths of sound waves, any electrons' heat and a film's interfaces are left out.", "known_error": "It usually reads low, and it failed its check on films. For about 55 bulk oxide glasses at room temperature, it gave a median 0.8 of the measured value, and 0.65 to 1.1 for eight in ten. About a quarter of those were measured as diffusivities, which we multiplied by our own heat capacities. For 19 oxide and nitride films the median was 0.8 too, but that range was 0.5 to 1.6, and it predicted the changes between one laboratory's films no better than assuming none. In–Zn and In–Ga–Zn oxides read 0.45 to 0.75, and no oxide of Hf or Zr could be checked. Other temperatures are nearly unchecked, and the cold values can be much lower still, as Si₃N₄'s was at 100 K.", "at_300_k_w_per_m_k": 0.802, "along_x_y_and_z_at_300_k_w_per_m_k": [0.795, 0.788, 0.822], "by_temperature_w_per_m_k": {"100 K": 0.4, "150 K": 0.559, "200 K": 0.671, "250 K": 0.748, "300 K": 0.802, "400 K": 0.867, "500 K": 0.902, "600 K": 0.923}}, "dielectric_response": {"method": "Perturbation theory in r²SCAN+rVV10 by our DFT code, on a shifted 2×2×2 mesh, with the ions' part from the harmonic modes at Γ. One soft mode can dominate that part in a cell.", "known_error": "These weren't themselves checked against measurements. In 356 oxide cells both constants were a median 2% above those of a method in VASP, whose static constant erred by about 25% against measured oxides. That one was 1.6 to 1.8 times too high for five of nine films with much La or Zr, and only 0.4 to 0.6 of the four highest measured constants, those of Nb₂O₅, SrTa₂O₆, LaLuO₃ and a bismuth borate.", "electronic_dielectric_constant": 4.89, "static_dielectric_constant": 21.0, "mean_born_charges_e": {"Ba": 2.86, "N": -3.16, "O": -2.6, "Zr": 4.86}}, "run_times": ["r²SCAN+rVV10 relaxation, perturbation theory with a field and Allen–Feldman sums in our DFT code (96 atoms): 578 s on 16 vCPUs (AMD EPYC)."]}